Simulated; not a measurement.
{"film": "amorphous Ga–Zn oxide (Ga:Zn = 2:1)", "defect": "one F in place of an O", "series": "F atoms in place of O in amorphous Ga–Zn oxide (Ga:Zn = 2:1), from site to site", "method": "Plane-wave PAW DFT in our DFT code, at the one k-point (¼, ¼, ¼) and at the film's own fixed lattice. r²SCAN found the structures, with the middle of a smooth cutoff at 330 eV in the searches and then at 540 eV. HSE06, DD-PBE0 and HISS are single points at those structures, at 510 eV. DD-PBE0 has 1/ε∞ = 0.313 of exact exchange, by the film's calculated ε∞, and HISS is a double range-separated hybrid. An even number of electrons was relaxed without spin, and then tested for a lower magnetic state in r²SCAN, but not in the hybrids. \"HSE06, relaxed\" is no single point, but has each structure converged again in HSE06. At each charge DFT relaxed starting structures about the site. Where a first round of those gave a form of the wanted sort, with an even number of electrons, a learned potential proposed more. The lowest form of that sort was taken, which needn't be the lowest in the cell. Where hops were searched, it then settled, step by step, into any lower minimum that it reaches with its charge kept, either over less than 0.2 eV or, if that minimum is no hop away, by a way no higher than its lowest hop. The film wasn't annealed about it. At +1 it's the ion F⁻ at the chosen O's site, or within 2.5 Å of it. At −1, r²SCAN searched for a form that traps two further electrons on metals, of which one lies within 4.2 Å of that site or of the ion. Where there is none, or the level (+1/−1) lies over the conduction edge, it's a shallow donor as far as this search shows, and any such trap is at most metastable. Its starts had the ion at or beside its site, so that form and level are for an ion that has had no time to diffuse away. Parting into a neutral vacancy and a distant ion is often lower, and is estimated apart, where both were calculated. That adds the vacancy's formation energy to that of the added ion that is its cell's lowest in r²SCAN, with no interaction or barrier. Charge 0 wasn't searched, since all three traps of one electron that we tested gave it to the band in a larger cell. A formation energy has the Fermi level at the same method's conduction edge, counts F from ½F₂ and O from ½O₂ at rest, and has Kumagai and Oba's correction for a charge's images. A level (q/q′) is the Fermi level at which those charges' lowest forms tie. Unless they say otherwise, levels are counted from the same method's conduction edge in the perfect cell, with its atoms at rest, so a positive one is in the band. The valence edge is that cell's highest filled level, and a level under it means that the holes would rather be in the band. Two charges' forms may lie at different places, and what is calculated from both then includes the energy of that move. The edges are from a 2×2×2 mesh through Γ. Electrons that spread over more than a quarter of the atoms are the band's, and give no value. Atoms' charges and spins, lengths and harmonic wavenumbers are r²SCAN's, the last with all but the defect's own atoms held. A free energy adds the ideal gases, those atoms' modes and an O₂'s spin states, less the chosen O's three modes for each O of the film that those atoms include or replace, and no other change in the film's vibrations or edges. To see whether the glass itself had relaxed, each of r²SCAN's forms was undone and relaxed, which can miss a gain. A form one hop away wasn't, and may include one. It's the end of a hop that was recorded, and others may end lower. In, Ga and Zn count as bonded to O, F or N within 2.65, 2.35 and 2.5 Å, and to Cl within 0.35 more. Two anions are bonded within 2.1 Å, or 2.3 with Cl. A metal's count of O leaves out an added O₂. Its bond to O is broken or made if it passes that length by 0.15 Å on both sides. Coordinates are in Å from the middle of the defect's anions, or from the O that has most of a lone hole, as are a form's distances to the chosen site and to other forms. The film's change leaves out any atom that is added or taken out, with its bonds.", "film's_making": "The film is modelled by 8 cubic, periodic and stoichiometric cells of 168 atoms, with no surface and no hydrogen of their own. A learned potential cooled each from a melt, at 10 K/ps from 1,900 to 700 K, at no pressure. r²SCAN relaxed the cells to zero pressure, though a cube keeps a shear stress of about 1 GPa, and aged them: it put a vacancy (neutral, and +2) or a proton at each O, or a hydride beside each metal atom, relaxed, undid that and relaxed again, and kept any form that was over 0.04 eV lower with no O–O or metal–metal bond. A wider search can still find lower ones. A sputtered or ALD film isn't made so, and its structure may differ.", "known_errors": "At 30 sites of ten such defects in three compositions, r²SCAN's search was repeated with up to twice the starts and other random shakes. Of their 55 forms, 51 kept their energy within 0.05 eV. The other four differed by 0.3 to 0.5 eV (20 to 35% of r²SCAN's mean gap), two each way, so a search can miss a lower form. The two that fell were among the five traps beside F or Cl, so the level (+1/−1) may well be too high, there by 0.15 eV. In cells four times as large, relaxed again in r²SCAN at the lower cutoff and with no new search, 55 formation energies moved by 0.13 eV, and 39 levels by 0.12 (root mean squares; both about 9% of that gap). Those of charged added O, of two holes and of two trapped electrons moved by up to 0.5. At the same structures, 16 r²SCAN levels differed in VASP by 0.04 eV, and 47 formation energies by 0.08 (root mean squares; 3 and 6% of that gap). From each method's conduction edge, 27 two-electron levels of added O, and of N, F or Cl in an O's place, lay on average 0.60 eV higher in r²SCAN than in the RPA with G₀W₀'s edge, and 0.42 higher in HSE06 (20 and 14% of G₀W₀'s gap). DD-PBE0's and HISS's differed from the RPA's by 2 and 4% of it (root mean squares).", "lab_check": "No energy or level of this defect in an amorphous film was compared with a measurement, so those and their trends with composition are unchecked. In crystals, the enthalpies of making ZnF₂ and GaF₃ from their metals' oxides and F₂, with O₂ given off, were compared with measured ones, at 298 K and with r²SCAN's harmonic modes. HSE06's were 2.5% off (0.05 eV for each F; a root mean square), within our bar of 0.2 eV, r²SCAN's and DD-PBE0's 3%, and HISS's 6%. In crystalline In₂O₃ and ZnO, r²SCAN's search found no form that traps further electrons. That agrees with measured films of In₂O₃ and (Mg,Zn)O, in which F is a shallow donor, though most of their F gives no carrier. HSE06's gap of amorphous InGaZnO₄ is 21% under measured ones, and DD-PBE0's and HISS's are 8 to 9% over.", "cell": {"atoms": "Ga48 Zn24 O96", "side_Å": 12.94, "film's_density_g/cm³": 5.08}, "site": "cell 8, site 148 (Ga2Zn), an O that was chosen at random, apart from its cell's others", "that_O_in_the_perfect_film": {"its_metals_(and_how_many_O_each_has)": "Ga at 1.83 Å (4 O), Ga at 1.94 Å (5 O), Zn at 2.09 Å (4 O)", "Bader_charge_e": -1.34, "electron's_potential_energy_over_the_mean_at_O_eV": 0.29, "atoms_within_3.5_Å_of_it_xyz": "O 0.00 0.00 0.00; Ga -0.07 0.55 1.75; Ga -0.43 0.19 -1.88; Zn 1.77 -1.08 -0.26; Ga -2.22 -0.76 0.27; O -2.27 0.45 -1.12; O 1.30 -0.69 -2.11; O -1.68 -0.35 2.02; O 1.14 -2.57 0.76; O -0.15 2.40 1.95; O 1.38 0.14 2.77; O -1.93 -2.47 -0.45; O -0.07 3.29 -0.65; Zn -0.37 -3.40 -0.12; O -0.52 1.66 -2.99; O -1.01 -1.24 -3.11"}, "cell's_gap_eV": {"r²SCAN": 2.05, "HSE06": 3.3, "DD-PBE0": 4.65, "HISS": 4.25, "HSE06, relaxed": 3.33}, "calculated_static_permittivity_in_the_correction": 10.4, "charges": [{"charge": "+1", "starting_structures": "23", "it_is": "a fluoride ion", "its_anions": [{"atom": "F", "its_metals_(and_how_many_O_each_has)": "Ga at 1.85 Å (3 O), Zn at 2.23 Å (3 O)", "Bader_charge_e": -0.8}], "from_the_chosen_site_Å": 0.4, "film's_change": {"furthest_move": "Zn by 0.78 Å", "move_over_0.5_Å": "1 Zn", "bonds_broken": "1 Zn–O", "bonds_made": "1 Zn–O"}, "atoms_within_3.5_Å_xyz": "F 0.00 0.00 0.00; Ga -0.30 0.31 1.80; Zn 1.62 -1.46 -0.45; Ga -0.84 -0.18 -2.27; O 0.80 -1.06 -2.14; O -1.88 -0.64 1.82; O -2.45 0.08 -1.27; Ga -2.61 -1.07 0.16; O -0.36 2.14 1.86; O 1.21 -0.19 2.63; O 0.87 -2.85 0.59; O -0.32 2.93 -0.82; O 2.35 2.08 0.56; Zn 2.76 0.52 1.59; Ga 0.81 3.05 0.69; O 3.25 -0.79 0.22", "its_own_atoms'_wavenumbers_cm⁻¹": [491, 221, 172], "formation_energy_eV": {"r²SCAN": -0.61, "HSE06": -0.33, "DD-PBE0": 0.19, "HISS": -0.01, "HSE06, relaxed": -0.31}, "of_which_the_images'_correction_in_r²SCAN_eV": 0.16, "to_add_for_a_free_energy_eV": {"against": "1 bar of F₂ and 0.2 bar of O₂", "100 °C": -0.06}}, {"charge": "−1", "starting_structures": "41, of which 18 shared their charge with a band, or had no bond to hold it", "it_is": "a fluoride ion, with two electrons trapped near it", "its_anions": [{"atom": "F", "its_metals_(and_how_many_O_each_has)": "Ga at 1.86 Å (3 O), Zn at 2.25 Å (3 O)", "Bader_charge_e": -0.8}], "trapped_electrons": {"of_the_highest_filled_level": "Ga with 3 O has 19% (and gains 0.73 e), Zn with 3 O has 16% (and gains 0.38 e)", "closest_of_those_metals": "Ga–Zn at 2.48 Å, against 2.99 in the perfect film"}, "from_the_chosen_site_Å": 0.47, "film's_change": {"furthest_move": "O by 2.05 Å", "move_over_0.5_Å": "2 O, 1 Ga and 1 Zn", "bonds_broken": "1 Ga–O and 2 Zn–O", "bonds_made": "1 Ga–O and 1 Zn–O"}, "atoms_within_3.5_Å_xyz": "F 0.00 0.00 0.00; Ga -0.35 0.26 1.81; Zn 1.58 -1.55 -0.40; Ga -0.90 -0.34 -2.25; O 0.58 -1.44 -2.05; O -1.95 -0.66 1.83; O -2.50 -0.06 -1.25; O -0.48 2.09 1.88; Ga -2.61 -1.21 0.19; O 1.13 -0.19 2.71; O 0.73 -2.84 0.71; O -0.51 2.97 -0.77; O 2.22 2.09 0.62; Ga 0.66 3.03 0.72; Zn 2.68 0.55 1.68; O 3.14 -0.75 0.30", "its_own_atoms'_wavenumbers_cm⁻¹": [471, 221, 180], "trapped_electrons'_Kohn–Sham_level_from_the_conduction_edge_eV": {"r²SCAN": -0.89, "HSE06": -1.62, "DD-PBE0": -2.78, "HISS": -2.19, "HSE06, relaxed": -1.6}, "formation_energy_eV": {"r²SCAN": 0.86, "HSE06": 0.7, "DD-PBE0": 0.26, "HISS": 0.65, "HSE06, relaxed": 0.68}, "of_which_the_images'_correction_in_r²SCAN_eV": 0.04, "to_add_for_a_free_energy_eV": {"against": "1 bar of F₂ and 0.2 bar of O₂", "100 °C": -0.06}}], "between_the_charges'_forms_in_r²SCAN_Å": {"+1 and −1": 0.1}, "levels_from_the_conduction_edge_eV": {"(+1/−1)": {"r²SCAN": 0.73, "HSE06": 0.52, "DD-PBE0": 0.03, "HISS": 0.33, "HSE06, relaxed": 0.5}}, "stablest_of_these_charges_at_the_conduction_edge,_before_any_hop": {"r²SCAN": "+1", "HSE06": "+1", "DD-PBE0": "+1", "HISS": "+1", "HSE06, relaxed": "+1"}, "those_methods_agree_on_it": true, "formation_energy_of_this_site's_bare_vacancy,_before_any_settling_elsewhere,_by_charge_eV": {"+2": {"r²SCAN": 4.59, "HSE06": 5.02, "DD-PBE0": 6.24, "HISS": 6.18, "HSE06, relaxed": 5.06}, "0": {"r²SCAN": 3.81, "HSE06": 3.63, "DD-PBE0": 3.75, "HISS": 4.04, "HSE06, relaxed": 3.63}}, "energy_of_filling_it_from_½F₂,_with_electrons_at_the_conduction_edge_eV": {"from charge 0 to +1": {"r²SCAN": -4.41, "HSE06": -3.96, "DD-PBE0": -3.56, "HISS": -4.05, "HSE06, relaxed": -3.94}, "from charge +2 to +1": {"r²SCAN": -5.19, "HSE06": -5.35, "DD-PBE0": -6.05, "HISS": -6.19, "HSE06, relaxed": -5.37}}, "if_it_parts_into_that_vacancy_and_a_distant_ion": {"added_ions_compared_in_this_cell": 2, "formation_energy_of_the_lowest_at_−1_eV": {"r²SCAN": -3.68, "HSE06": -3.74, "DD-PBE0": -4.36, "HISS": -4.29, "HSE06, relaxed": -3.76}, "its_sum_with_the_neutral_vacancy's_eV": {"r²SCAN": 0.12, "HSE06": -0.11, "DD-PBE0": -0.61, "HISS": -0.25, "HSE06, relaxed": -0.13}, "that_sum_over_the_searched_form_at_−1_eV": {"r²SCAN": -0.73, "HSE06": -0.82, "DD-PBE0": -0.87, "HISS": -0.89, "HSE06, relaxed": -0.81}, "level_(+1/−1)_with_that_sum,_from_the_conduction_edge_eV": {"r²SCAN": 0.37, "HSE06": 0.11, "DD-PBE0": -0.4, "HISS": -0.12, "HSE06, relaxed": 0.09}}, "notes": ["In r²SCAN, HSE06, DD-PBE0, HISS and relaxed HSE06 it's a shallow donor here, unless the ion can leave its site behind, and this form at −1 is at most metastable."], "note_on_the_runs": "A run of rough relaxations has up to four, with the time of all and the steps of the longest.", "run_times": ["rough r²SCAN relaxations of a search, in our DFT code, 29 runs (168 atoms): 102 to 2,725 s each on 4 vCPUs (AMD EPYC, Intel Xeon).", "relaxations with a learned potential, and not DFT (168 atoms): 6 s on one shared H100.", "r²SCAN relaxation and single point, in our DFT code, 5 runs (168 atoms): 212 to 443 s each on 8 vCPUs (AMD EPYC, Intel Xeon).", "single points in HSE06, DD-PBE0, HISS, with the search for lower states, in our DFT code, 3 runs (168 atoms): 41 to 42 s each on one H100.", "HSE06 relaxation and single point, in our DFT code, 3 runs (168 atoms): 20 to 33 s each on one H100.", "r²SCAN force constants by finite differences, in our DFT code, 3 runs (168 atoms): 275 to 404 s each on 8 vCPUs (AMD EPYC, Intel Xeon).", "the molecule F₂ in each method, with its modes, in our DFT code (2 atoms): 292 s on 8 vCPUs (AMD EPYC).", "the molecule O₂ in each method, in our DFT code (2 atoms): 43 s on one H200.", "single points in r²SCAN, HSE06, DD-PBE0, HISS, with the search for lower states, in our DFT code (168 atoms): 124 s on one H100.", "single points in HSE06, with the search for lower states, in our DFT code (168 atoms): 38 s on one H100."]}